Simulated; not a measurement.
{"formula": "ZnV2O6", "space_group": "C2/m", "property": "a calculation that gave no result", "of": {"calculation": "a core-hole calculation", "settings": {"element": "V", "functional": "hse06"}}, "method": {"name": "a core-hole calculation in HSE06, for the crystal as relaxed in r²SCAN", "program": "dft"}, "notes": ["The remaining notes are on the crystal's structure and ground state.", "A measured crystal that otherwise matches it is reported with a distortion to a lower symmetry, which the calculated one lacks.", "In our tests on thirteen oxides of pentavalent V, the gap in r²SCAN was from 13% narrower than the measured one to 30% wider, and more often wider."], "structure": {"cell": {"a": 9.265, "b": 3.478, "c": 6.633, "beta": 110.35}, "sites": [["Zn", "2a", 0, 0, 0], ["V", "4i", 0.1958, 0, 0.6607], ["O", "4i", 0.0379, 0, 0.7276], ["O", "4i", 0.3059, 0, 0.4325], ["O", "4i", 0.3458, 0, 0.8888]], "relaxed_in": "r²SCAN", "starting_structure": "a measured one from the Crystallography Open Database"}, "ground_state": {"method": "r²SCAN", "program": "dft", "energy_above_hull_meV_per_atom": 4, "magnetic_order": "none"}, "notes_on_the_results": {"notes": ["The DFT code gave no binding energy, since with the hole the supercell's moments or occupations changed by more than it allows for a hole.", "The remaining notes are on the crystal's structure and ground state.", "The crystal's relaxation began in space group C2 with 9 atoms in the primitive cell, and ended within 0.03 Å of the higher symmetry of space group C2/m."]}, "run_times": {"this_calculation": ["HSE06 single point (9 atoms, 60 k-points): 24 s on 16 vCPUs (AMD EPYC).", "r²SCAN DFPT permittivity and Born charges with their ground state (9 atoms, 200 k-points, 800-point k-mesh for the field's response in a reduced basis): 94 s on 16 vCPUs (AMD EPYC).", "pydefect, image-charge correction: 1 s on 4 vCPUs (Intel Xeon).", "HSE06 ΔSCF core-level binding energy from a ground state and a spin-polarised core-hole run, with its final state rejected (54 atoms, 9 k-points): 21 min on 16 vCPUs (AMD EPYC).", "Together these used 6.0 vCPU-hours."]}}